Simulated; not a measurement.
{"series": "Capture at the levels of C_As–v_As in zinc-blende GaAs", "what_changes": "the charge", "about": "These values are gathered from the members' own records, and the series may have further members that aren't given here. A pair of members is compared in the methods that have both. The methods disagree on it if two put it in opposite orders, each by more than any stated margin, and it's otherwise too close to tell if one is within that margin. Signs are counted likewise. A percentage is null where the mean size is within the margin. Agreement between methods doesn't show that they're right.", "quantities": [{"quantity": "the level above the valence band, in eV", "methods_and_checks": ["DFT, in supercells of 120 to 224 sites, with the screened hybrid HSE06, r²SCAN with 1/ε∞ of exact exchange (DD-r²SCAN), the middle-range hybrid HISS and plain r²SCAN. Each has its own band edges and its own curves, along the line between the two charges' minima. A small v is a vacancy. HSE06's levels passed their lab check, missing 55 measured ones, mostly in Si, Ge and GaN, by 0.13 eV on average (10% of the gap), while HISS's and r²SCAN's failed it. HSE06's differences within a host missed by 0.14 eV, nearly their own mean size, its only three in oxides were about 0.4 eV too shallow, and no gate oxide or silicon nitride was checked."], "members": [{"member": "(+2/+1)", "note": "+1 is never the stable charge. Its own record has further notes.", "HSE06": 0.47, "HISS": 0.67}, {"member": "(+1/0)", "note": "+1 is never the stable charge. Its own record has further notes. It's outside the gap in r²SCAN.", "HSE06": 0.07, "DD-r²SCAN": 0.12, "HISS": 0.38, "r²SCAN": -0.12}, {"member": "(0/-1)", "note": "-1 is never the stable charge. Its own record has further notes.", "HSE06": 1.12, "DD-r²SCAN": 1.07, "HISS": 1.36, "r²SCAN": 0.84}, {"member": "(-1/-2)", "note": "-1 is never the stable charge. Its own record has further notes.", "HSE06": 1.13, "DD-r²SCAN": 1.18, "HISS": 1.45, "r²SCAN": 0.93}]}, {"quantity": "the mean of the two charges' relaxation energies, in eV", "methods_and_checks": ["DFT, in supercells of 120 to 224 sites, with the screened hybrid HSE06, r²SCAN with 1/ε∞ of exact exchange (DD-r²SCAN), the middle-range hybrid HISS and plain r²SCAN. Each has its own band edges and its own curves, along the line between the two charges' minima. A small v is a vacancy. These missed their lab check: 20 in HSE06, mostly in GaN, were too large by 0.17 eV on average (53% of their mean), as an offset and not a factor, though changes within a host were good to 28%."], "members": [{"member": "(+2/+1)", "note": "+1 is never the stable charge. Its own record has further notes."}, {"member": "(+1/0)", "note": "+1 is never the stable charge. Its own record has further notes. HSE06's, DD-r²SCAN's, HISS's and r²SCAN's rest on an extended curve."}, {"member": "(0/-1)", "note": "-1 is never the stable charge. Its own record has further notes."}, {"member": "(-1/-2)", "note": "-1 is never the stable charge. Its own record has further notes."}]}, {"quantity": "the classical barrier to capturing an electron, in eV, where the level is in the gap and the curves give one under 2.5", "methods_and_checks": ["DFT, in supercells of 120 to 224 sites, with the screened hybrid HSE06, r²SCAN with 1/ε∞ of exact exchange (DD-r²SCAN), the middle-range hybrid HISS and plain r²SCAN. Each has its own band edges and its own curves, along the line between the two charges' minima. A small v is a vacancy. These missed their lab check: half of 16 in HSE06 were 0.12 to 2.3 eV where the measured activation energy is under 0.09, so a high one doesn't show that the real capture is slow."], "members": [{"member": "(+2/+1)", "note": "+1 is never the stable charge. Its own record has further notes. HSE06's is not found, as the level stops moving."}, {"member": "(+1/0)", "note": "+1 is never the stable charge. Its own record has further notes. HSE06's is not found, as the level stops moving."}, {"member": "(0/-1)", "note": "-1 is never the stable charge. Its own record has further notes.", "HSE06": 0.03, "DD-r²SCAN": 0.02, "HISS": 0.01, "r²SCAN": 0.06}, {"member": "(-1/-2)", "note": "-1 is never the stable charge. Its own record has further notes.", "HSE06": 0.07, "HISS": 0.05}]}, {"quantity": "the classical barrier to capturing a hole, in eV, where the level is in the gap and the curves give one under 2.5", "methods_and_checks": ["DFT, in supercells of 120 to 224 sites, with the screened hybrid HSE06, r²SCAN with 1/ε∞ of exact exchange (DD-r²SCAN), the middle-range hybrid HISS and plain r²SCAN. Each has its own band edges and its own curves, along the line between the two charges' minima. A small v is a vacancy. These missed their lab check: half of 16 in HSE06 were 0.12 to 2.3 eV where the measured activation energy is under 0.09, so a high one doesn't show that the real capture is slow."], "members": [{"member": "(+2/+1)", "note": "+1 is never the stable charge. Its own record has further notes. HISS's rests on an extended curve.", "HSE06": 0.0, "DD-r²SCAN": 0.01, "HISS": 0.0, "r²SCAN": 0.04}, {"member": "(+1/0)", "note": "+1 is never the stable charge. Its own record has further notes. DD-r²SCAN's rests on an extended curve.", "HISS": 0.09}, {"member": "(0/-1)", "note": "-1 is never the stable charge. Its own record has further notes. HSE06's is 1.2 to 1.8, by where the extension begins. HISS's rests on an extended curve."}, {"member": "(-1/-2)", "note": "-1 is never the stable charge. Its own record has further notes. HSE06's is 0.3 to 0.6, by where the extension begins."}]}]}